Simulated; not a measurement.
{"series": "HfO2 with 4 X on cation sites, 2 Ce on cation sites and 2 anion vacancies, in a cell of 32 formula units, stress-free", "what_changes": "the element X", "about": "These values are gathered from the members' own records, and the series may have further members that aren't given here. A pair of members is compared in the methods that have both. The methods disagree on it if two put it in opposite orders, each by more than any stated margin, and it's otherwise too close to tell if one is within that margin. Signs are counted likewise. A percentage is null where the mean size is within the margin. Agreement between methods doesn't show that they're right.", "quantities": [{"quantity": "the monoclinic (P2₁/c) phase's energy over the polar phase's, in meV per formula unit", "methods_and_checks": ["DFT, from structures that the learned potential PET-MAD proposed. Each semilocal functional has its own relaxations, and any other method is a single point on those of r²SCAN+rVV10. The nearest checks against measurements follow, for r²SCAN+rVV10. The tetragonal phase's energy over the monoclinic's at 0 K, against the heats of that change in hot HfO2 and ZrO2: 28% too high on 2 values (mark 30%); the change is 98% off. This missed our marks. Whether the dopants with which one lab found a high remanent polarisation (Y, La, Sr, Ba, Nd, Sm and Er) favour polar over monoclinic HfO2, at 6.25%, more than those with a low one (Al, Ga, In, Mg, Co and Ni): 42 of 42 pairs go the right way. This met our marks. The order within either group wasn't tested. Which way HfO2's phases move with more Y, Sr, Ba, Mg or Ce, against experiment: 5 of 6 go the right way. This met our marks. The wrong one is Mg's."], "members": [{"member": "Al", "r²SCAN": -59.7, "PBEsol": -53.8, "LDA": -42.8, "HSE06": -68.4}, {"member": "Y", "note": "Its own record lists a doubt. The cell that is listed as the polar phase is strongly distorted, and lies 40% of the way to the tetragonal phase.", "r²SCAN": -10.8, "PBEsol": -8.5, "LDA": 10.9, "HSE06": -23.1}, {"member": "La", "note": "Its own record lists a doubt. The cell that is listed as the polar phase is strongly distorted, and lies 35% of the way to the tetragonal phase.", "r²SCAN": 24.9, "PBEsol": 26.6, "LDA": 42.9, "HSE06": 18.2}, {"member": "Gd", "note": "The polar phase isn't kept in PBEsol and LDA. Its own record lists a doubt. The cell that is listed as the polar phase is strongly distorted, and lies 41% of the way to the tetragonal phase.", "r²SCAN": -5.2, "HSE06": -17.2}]}, {"quantity": "the tetragonal (P4₂/nmc) phase's energy over the polar phase's, in meV per formula unit", "methods_and_checks": ["DFT, from structures that the learned potential PET-MAD proposed. Each semilocal functional has its own relaxations, and any other method is a single point on those of r²SCAN+rVV10. The nearest checks against measurements follow, for r²SCAN+rVV10. The tetragonal phase's energy over the monoclinic's at 0 K, against the heats of that change in hot HfO2 and ZrO2: 28% too high on 2 values (mark 30%); the change is 98% off. This missed our marks. Whether the dopants with which one lab found a high remanent polarisation (Y, La, Sr, Ba, Nd, Sm and Er) favour polar over monoclinic HfO2, at 6.25%, more than those with a low one (Al, Ga, In, Mg, Co and Ni): 42 of 42 pairs go the right way. This met our marks. The order within either group wasn't tested. Which way HfO2's phases move with more Y, Sr, Ba, Mg or Ce, against experiment: 5 of 6 go the right way. This met our marks. The wrong one is Mg's."], "members": [{"member": "Al", "note": "Its own record lists a doubt. The cell that is listed as tetragonal is so only on average. It has distorted with the cell's own period, and only 41% of the Hf and Zr that could have eight bonds keep them. An undistorted tetragonal phase would lie higher.", "r²SCAN": -45.8, "PBEsol": -40.0, "LDA": -41.6, "HSE06": -55.3}, {"member": "Y", "note": "Its own record lists a doubt. The cell that is listed as the polar phase is strongly distorted, and lies 40% of the way to the tetragonal phase. The cell that is listed as tetragonal is so only on average. It has distorted with the cell's own period, and only 67% of the Hf and Zr that could have eight bonds keep them. An undistorted tetragonal phase would lie higher.", "r²SCAN": 0.0, "PBEsol": 0.4, "LDA": -7.4, "HSE06": 3.6}, {"member": "La", "note": "Its own record lists a doubt. The cell that is listed as the polar phase is strongly distorted, and lies 35% of the way to the tetragonal phase. The cell that is listed as tetragonal is so only on average. It has distorted with the cell's own period, and only 36% of the Hf and Zr that could have eight bonds keep them. An undistorted tetragonal phase would lie higher.", "r²SCAN": -5.3, "PBEsol": -6.7, "LDA": -12.3, "HSE06": -3.7}, {"member": "Gd", "note": "The polar phase isn't kept in PBEsol and LDA. Its own record lists a doubt. The cell that is listed as the polar phase is strongly distorted, and lies 41% of the way to the tetragonal phase. The cell that is listed as tetragonal is so only on average. It has distorted with the cell's own period, and only 36% of the Hf and Zr that could have eight bonds keep them. An undistorted tetragonal phase would lie higher.", "r²SCAN": -11.2, "HSE06": -9.9}]}, {"quantity": "the polar phase's gap, in eV", "methods_and_checks": ["DFT, from structures that the learned potential PET-MAD proposed. Each semilocal functional has its own relaxations, and any other method is a single point on those of r²SCAN+rVV10. The gap counts a defect's level. The nearest checks against measurements follow. The HSE06 gap, against a film of Hf0.5Zr0.5O2: 6% too high on 1 value (mark 10%). This met our marks."], "members": [{"member": "Al", "r²SCAN+rVV10": 1.82, "r²SCAN": 1.82, "PBEsol": 1.62, "LDA": 1.64, "HSE06": 3.34}, {"member": "Y", "note": "Its own record lists a doubt. The cell that is listed as the polar phase is strongly distorted, and lies 40% of the way to the tetragonal phase.", "r²SCAN+rVV10": 2.06, "r²SCAN": 2.03, "PBEsol": 1.8, "LDA": 1.83, "HSE06": 3.51}, {"member": "La", "note": "Its own record lists a doubt. The cell that is listed as the polar phase is strongly distorted, and lies 35% of the way to the tetragonal phase.", "r²SCAN+rVV10": 1.93, "r²SCAN": 1.9, "PBEsol": 1.7, "LDA": 1.73, "HSE06": 3.4}, {"member": "Gd", "note": "The polar phase isn't kept in PBEsol and LDA. Its own record lists a doubt. The cell that is listed as the polar phase is strongly distorted, and lies 41% of the way to the tetragonal phase.", "r²SCAN+rVV10": 2.07, "r²SCAN": 2.05, "HSE06": 3.52}], "agreement": {"margin": 0.03, "all methods": {"on_each_member's_sign": {"agree": 4, "disagree": 0}, "on_each_pair's_order": {"agree": 5, "disagree": 0, "too_close_to_tell": 1}}, "r²SCAN against r²SCAN+rVV10": {"on_each_member's_sign": {"agree": 4, "disagree": 0}, "on_each_pair's_order": {"agree": 5, "disagree": 0, "too_close_to_tell": 1}, "mean_difference": -0.02, "mean_absolute_difference_as_percent_of_the_mean_size": 1.0, "mean_absolute_difference_in_changes_between_members_as_percent_of_their_mean_size": 11.4}, "HSE06 against r²SCAN+rVV10": {"on_each_member's_sign": {"agree": 4, "disagree": 0}, "on_each_pair's_order": {"agree": 5, "disagree": 0, "too_close_to_tell": 1}, "mean_difference": 1.47, "mean_absolute_difference_as_percent_of_the_mean_size": 74.7, "mean_absolute_difference_in_changes_between_members_as_percent_of_their_mean_size": 26.1}, "PBEsol against r²SCAN+rVV10": {"on_each_member's_sign": {"agree": 3, "disagree": 0}, "on_each_pair's_order": {"agree": 3, "disagree": 0}, "mean_difference": -0.23, "mean_absolute_difference_as_percent_of_the_mean_size": 11.9, "mean_absolute_difference_in_changes_between_members_as_percent_of_their_mean_size": 25.0}, "LDA against r²SCAN+rVV10": {"on_each_member's_sign": {"agree": 3, "disagree": 0}, "on_each_pair's_order": {"agree": 3, "disagree": 0}, "mean_difference": -0.203, "mean_absolute_difference_as_percent_of_the_mean_size": 10.5, "mean_absolute_difference_in_changes_between_members_as_percent_of_their_mean_size": 20.8}}}, {"quantity": "the barrier to uniform reversal across the cation planes, in meV per formula unit", "methods_and_checks": ["DFT, from structures that the learned potential PET-MAD proposed. Each semilocal functional has its own relaxations, and any other method is a single point on those of r²SCAN+rVV10. A barrier is its top over the starting state, so it leaves out the larger climb from any lower structure on the way. Barriers have no measured values. The nearest checks against measurements follow, for r²SCAN+rVV10. The steepest slope of a uniform reversal's energy against its polarisation, on the route where it's least, against the coercive fields along c of (111) HfO2 films with Ce, Y or Zr: 7.7 times as large on 5 values (mark 50%). This missed our marks. Films switch by nuclei and moving walls."], "members": [{"member": "Al", "r²SCAN+rVV10": 174.8, "r²SCAN": 191.2, "PBEsol": 174.5, "LDA": 167.0, "HSE06": 207.5}, {"member": "Y", "note": "Its own record lists a doubt. The cell that is listed as the polar phase is strongly distorted, and lies 40% of the way to the tetragonal phase. In LDA, the reversed state of the route across the cation planes distorted past our own limits for counting it as that phase, or changed its variant.", "r²SCAN+rVV10": 216.3, "r²SCAN": 219.0, "PBEsol": 205.4, "HSE06": 226.8}, {"member": "La", "note": "No value, as the reversed state relaxed to a structure nearer to the tetragonal phase."}, {"member": "Gd", "note": "No value, as the reversed state distorted past our own limits for counting it as that phase, or changed its variant."}], "agreement": {"margin": 2.0, "all methods": {"on_each_member's_sign": {"agree": 2, "disagree": 0}, "on_each_pair's_order": {"agree": 1, "disagree": 0}}, "r²SCAN against r²SCAN+rVV10": {"on_each_member's_sign": {"agree": 2, "disagree": 0}, "on_each_pair's_order": {"agree": 1, "disagree": 0}, "mean_difference": 9.55, "mean_absolute_difference_as_percent_of_the_mean_size": 4.9, "mean_absolute_difference_in_changes_between_members_as_percent_of_their_mean_size": 33.0}, "PBEsol against r²SCAN+rVV10": {"on_each_member's_sign": {"agree": 2, "disagree": 0}, "on_each_pair's_order": {"agree": 1, "disagree": 0}, "mean_difference": -5.6, "mean_absolute_difference_as_percent_of_the_mean_size": 2.9, "mean_absolute_difference_in_changes_between_members_as_percent_of_their_mean_size": 25.5}, "HSE06 against r²SCAN+rVV10": {"on_each_member's_sign": {"agree": 2, "disagree": 0}, "on_each_pair's_order": {"agree": 1, "disagree": 0}, "mean_difference": 21.6, "mean_absolute_difference_as_percent_of_the_mean_size": 11.0, "mean_absolute_difference_in_changes_between_members_as_percent_of_their_mean_size": 53.5}}}, {"quantity": "the barrier on the lowest free path found, in meV per formula unit", "methods_and_checks": ["DFT, from structures that the learned potential PET-MAD proposed. Each semilocal functional has its own relaxations, and any other method is a single point on those of r²SCAN+rVV10. A barrier is its top over the starting state, so it leaves out the larger climb from any lower structure on the way. On a free path the rows of atoms needn't reverse in step, so its barrier depends on the cell's size. The main method is r²SCAN+rVV10. The other methods have only the saddle that is highest in the main one. Barriers have no measured values. The nearest checks against measurements follow, for r²SCAN+rVV10. The steepest slope of a uniform reversal's energy against its polarisation, on the route where it's least, against the coercive fields along c of (111) HfO2 films with Ce, Y or Zr: 7.7 times as large on 5 values (mark 50%). This missed our marks. Films switch by nuclei and moving walls."], "members": [{"member": "Al", "note": "Not every route had a reversed state to search towards. Its own record lists a doubt. In PET-MAD the free path passes through a structure 16 meV per formula unit below both polar states. The barrier that is given counts from the start, and the climb out of that structure is larger. The structure found as the free path's top lies no higher than an end of its path in HSE06 (4.4 meV per formula unit), so it's no top there, and isn't given as a barrier.", "r²SCAN+rVV10": 15.0, "r²SCAN": 9.4, "PBEsol": 13.2, "LDA": 13.7}, {"member": "Y", "note": "Not every route had a reversed state to search towards. Its own record lists a doubt. The cell that is listed as the polar phase is strongly distorted, and lies 40% of the way to the tetragonal phase.", "r²SCAN+rVV10": 72.1, "r²SCAN": 69.0, "PBEsol": 65.2, "LDA": 71.2, "HSE06": 71.2}, {"member": "La", "note": "Not every route had a reversed state to search towards. Its own record lists a doubt. The cell that is listed as the polar phase is strongly distorted, and lies 35% of the way to the tetragonal phase. In LDA no saddle was found near the free path's top, so it has no value there.", "r²SCAN+rVV10": 20.8, "r²SCAN": 19.9, "PBEsol": 17.6, "HSE06": 17.2}, {"member": "Gd", "note": "No value, for a reason that its own record gives."}], "agreement": {"margin": 2.0, "all methods": {"on_each_member's_sign": {"agree": 3, "disagree": 0}, "on_each_pair's_order": {"agree": 3, "disagree": 0}}, "r²SCAN against r²SCAN+rVV10": {"on_each_member's_sign": {"agree": 3, "disagree": 0}, "on_each_pair's_order": {"agree": 3, "disagree": 0}, "mean_difference": -3.2, "mean_absolute_difference_as_percent_of_the_mean_size": 8.9, "mean_absolute_difference_in_changes_between_members_as_percent_of_their_mean_size": 8.2}, "PBEsol against r²SCAN+rVV10": {"on_each_member's_sign": {"agree": 3, "disagree": 0}, "on_each_pair's_order": {"agree": 3, "disagree": 0}, "mean_difference": -3.97, "mean_absolute_difference_as_percent_of_the_mean_size": 11.0, "mean_absolute_difference_in_changes_between_members_as_percent_of_their_mean_size": 8.9}, "LDA against r²SCAN+rVV10": {"on_each_member's_sign": {"agree": 2, "disagree": 0}, "on_each_pair's_order": {"agree": 1, "disagree": 0}, "mean_difference": -1.1, "mean_absolute_difference_as_percent_of_the_mean_size": 2.5, "mean_absolute_difference_in_changes_between_members_as_percent_of_their_mean_size": 0.7}, "HSE06 against r²SCAN+rVV10": {"on_each_member's_sign": {"agree": 2, "disagree": 0}, "on_each_pair's_order": {"agree": 1, "disagree": 0}, "mean_difference": -2.25, "mean_absolute_difference_as_percent_of_the_mean_size": 4.8, "mean_absolute_difference_in_changes_between_members_as_percent_of_their_mean_size": 5.3}}}, {"quantity": "the polarisation that reverses across the cation planes, in μC/cm²", "methods_and_checks": ["DFT, from structures that the learned potential PET-MAD proposed. Each semilocal functional has its own relaxations, and any other method is a single point on those of r²SCAN+rVV10. The nearest checks against measurements follow, for r²SCAN+rVV10. The polarisation by the tetragonal route, against spontaneous ones inferred from Y-doped HfO2 films: 12% off on 3 values (mark 20%). This met our marks. That polarisation, against √3 times the remanent one of (111) HfO2 films with Ce, Y or Zr: 2.1 times as large on 5 values (mark 20%); the changes are 46% off; 2 of 2 go the right way. This missed our marks. A remanent value counts only the part of a film that is polar and switches."], "members": [{"member": "Al", "r²SCAN+rVV10": 81.1, "r²SCAN": 85.3, "PBEsol": 81.1, "LDA": 81.0}, {"member": "Y", "note": "Its own record lists a doubt. The cell that is listed as the polar phase is strongly distorted, and lies 40% of the way to the tetragonal phase. In LDA, the reversed state of the route across the cation planes distorted past our own limits for counting it as that phase, or changed its variant.", "r²SCAN+rVV10": 81.7, "r²SCAN": 81.7, "PBEsol": 81.6}, {"member": "La", "note": "No value, as the reversed state relaxed to a structure nearer to the tetragonal phase."}, {"member": "Gd", "note": "No value, as the reversed state distorted past our own limits for counting it as that phase, or changed its variant."}], "agreement": {"margin": 0.3, "all methods": {"on_each_member's_sign": {"agree": 2, "disagree": 0}, "on_each_pair's_order": {"agree": 0, "disagree": 1}}, "r²SCAN against r²SCAN+rVV10": {"on_each_member's_sign": {"agree": 2, "disagree": 0}, "on_each_pair's_order": {"agree": 0, "disagree": 1}, "mean_difference": 2.1, "mean_absolute_difference_as_percent_of_the_mean_size": 2.6, "mean_absolute_difference_in_changes_between_members_as_percent_of_their_mean_size": 700.0}, "PBEsol against r²SCAN+rVV10": {"on_each_member's_sign": {"agree": 2, "disagree": 0}, "on_each_pair's_order": {"agree": 1, "disagree": 0}, "mean_difference": -0.05, "mean_absolute_difference_as_percent_of_the_mean_size": 0.1, "mean_absolute_difference_in_changes_between_members_as_percent_of_their_mean_size": 16.7}}}]}